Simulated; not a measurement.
{"formula": "Rb3NpSe4", "space_group": "P2/c", "property": "electric field gradients and quadrupole couplings", "method": {"name": "r²SCAN+rVV10", "program": "dft", "known_error": "In our tests on 74 crystals, none a known magnet or with a U, 83 quadrupole couplings lay typically 10% from the measured ones, but small ones can be far off, and in four salts with nearly degenerate d orbitals Fe's Mössbauer splittings were mostly 1.6 to 3 times too large."}, "notes": ["The gradients are for atoms at rest. Vzz is the tensor's principal value of largest size. A coupling is the size of eQVzz/h, for the isotope's tabulated quadrupole moment Q (Stone, IAEA, INDC(NDS)-0833, 2021). A site's number counts its element's sites in the structure's order.", "Spin–orbit coupling is left out, which can move the gradients at and beside Np. In our tests it moved some heavy elements' by next to nothing, and Bi's in Bi₂Se₃ by over half.", "The gradients are those of the magnetic state, whose order, uneven filling of the orbitals or slight distortion can give a site a gradient or an asymmetry that the structure's symmetry forbids. Where it makes a site's atoms differ, the largest is given. An NQR line leaves out the hyperfine field of that order, which would split it.", "The remaining notes are on the crystal's structure and ground state.", "A partly filled 5f shell has several states in r²SCAN, and a calculation can end in one that is up to 0.1 eV per atom above the lowest, with another gap and another ranking of the magnetic orders.", "The ground state's moments on neptunium are the spins alone, without the orbital moments that spin–orbit coupling brings. The real moments on neptunium, and their order, may be quite different, or they may vanish.", "r²SCAN puts the filled 5f levels of neptunium too high and the empty ones too low, so the real gap may be much wider than r²SCAN's.", "r²SCAN+rVV10 can choose the wrong magnetic order, or give one to a crystal that really has none."], "caution": "Some of these results are doubtful; see the notes after them.", "values": {"sites": {"Rb1": {"Vzz_1e21_V_per_m2": -6.62, "asymmetry": 0.84, "Vzz_axis": "at 38° to its shortest bond (to Se)", "isotope": "87Rb", "quadrupole_coupling_size_MHz": 21.4, "highest_NQR_line_MHz": 11.9}, "Rb2": {"Vzz_1e21_V_per_m2": -6.94, "asymmetry": 0.25, "Vzz_axis": "at 15° to its shortest bond (to Se)", "isotope": "87Rb", "quadrupole_coupling_size_MHz": 22.4, "highest_NQR_line_MHz": 11.3}, "Rb3": {"Vzz_1e21_V_per_m2": -3.57, "asymmetry": 0.84, "Vzz_axis": "along b", "isotope": "87Rb", "quadrupole_coupling_size_MHz": 11.5, "highest_NQR_line_MHz": 6.4}, "Np": {"Vzz_1e21_V_per_m2": null}, "Se1": {"Vzz_1e21_V_per_m2": 4.06, "asymmetry": 0.82}, "Se2": {"Vzz_1e21_V_per_m2": 8.01, "asymmetry": 0.88}}}, "structure": {"cell": {"a": 8.353, "b": 9.355, "c": 7.5, "beta": 109.37}, "sites": [["Rb", "2e", 0, 0.1079, 0.25], ["Rb", "2e", 0, 0.6098, 0.25], ["Rb", "2f", 0.5, 0.3895, 0.25], ["Np", "2f", 0.5, 0.8843, 0.25], ["Se", "4g", 0.283, 0.3168, 0.5479], ["Se", "4g", 0.3144, 0.1007, 1.0012]], "relaxed_in": "r²SCAN+rVV10", "starting_structure": "a calculated one from the Alexandria database"}, "ground_state": {"method": "r²SCAN+rVV10", "program": "dft", "energy_above_hull_meV_per_atom": 57, "magnetic_order": "antiferromagnetic"}, "notes_on_the_results": {"notes": ["In 10²¹ V/m², Vzz comes out as −1.93 (asymmetry 0.00) at Np. That isn't given as a value, since the f shell may be partly filled, and this calculation can't be relied on for which of its orbitals are filled.", "Where the asymmetry is near 1, Vzz's sign and axis say little."]}, "run_times": {"this_property": ["r²SCAN+rVV10 single point with electric field gradients (32 atoms, 36 k-points, spin-polarised): 1.8 min on 16 vCPUs (Intel Xeon)."]}}